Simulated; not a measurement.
{"formula": "C28H20CuN6O8S2", "space_group": "P-1", "property": "electric field gradients and quadrupole couplings", "method": {"name": "r²SCAN+rVV10", "program": "dft", "known_error": "In our tests on 74 crystals, none a known magnet or with a U, 83 quadrupole couplings lay typically 10% from the measured ones, but small ones can be far off, and in four salts with nearly degenerate d orbitals Fe's Mössbauer splittings were mostly 1.6 to 3 times too large."}, "notes": ["The gradients are for atoms at rest. Vzz is the tensor's principal value of largest size. A coupling is the size of eQVzz/h, for the isotope's tabulated quadrupole moment Q (Stone, IAEA, INDC(NDS)-0833, 2021). A site's number counts its element's sites in the structure's order.", "The gradients are those of the magnetic state, whose order, uneven filling of the orbitals or slight distortion can give a site a gradient or an asymmetry that the structure's symmetry forbids. Where it makes a site's atoms differ, the largest is given. An NQR line leaves out the hyperfine field of that order, which would split it.", "Our tests had no ²H, and no ¹⁴N in a molecule. Where water or a CH₃, NH₃ or NH₄ group turns, a measured coupling is an average, and can be far smaller.", "The remaining notes are on the crystal's structure and ground state.", "Without a U, the gap in r²SCAN+rVV10 of a compound with moments on an open d shell can be several times too narrow.", "r²SCAN+rVV10 can choose the wrong magnetic order, or give one to a crystal that really has none."], "caution": "Some of these results are doubtful; see the notes after them.", "structure": {"cell": {"a": 7.233, "b": 9.105, "c": 11.326, "alpha": 89.1, "beta": 74.47, "gamma": 76.21}, "sites": [["Cu", "1a", 0, 0, 0], ["C", "2i", 0.0554, 0.7677, 0.5682], ["C", "2i", 0.0484, 0.6936, 0.8902], ["C", "2i", 0.0448, 0.4623, 0.7862], ["C", "2i", 0.0504, 0.4148, 0.1314], ["C", "2i", 0.0683, 0.8502, 0.3277], ["C", "2i", 0.0776, 0.895, 0.1989], ["C", "2i", 0.1133, 0.1236, 0.5842], ["C", "2i", 0.1151, 0.1663, 0.466], ["C", "2i", 0.235, 0.7396, 0.4786], ["C", "2i", 0.2414, 0.78, 0.359], ["C", "2i", 0.2433, 0.4466, 0.725], ["C", "2i", 0.2478, 0.6761, 0.8292], ["C", "2i", 0.2523, 0.2061, 0.9837], ["C", "2i", 0.3435, 0.5524, 0.7471], ["O", "2i", 0.0804, 0.0233, 0.8197], ["O", "2i", 0.2343, 0.8503, 0.1155], ["O", "2i", 0.3046, 0.1294, 0.2645], ["O", "2i", 0.4555, 0.1215, 0.4068], ["N", "2i", 0.07, 0.1893, 0.0275], ["N", "2i", 0.3051, 0.1373, 0.3726], ["N", "2i", 0.3948, 0.1127, 0.9007], ["H", "2i", 0.0343, 0.6188, 0.2301], ["H", "2i", 0.0469, 0.7398, 0.6623], ["H", "2i", 0.2484, 0.0684, 0.607], ["H", "2i", 0.319, 0.3509, 0.66], ["H", "2i", 0.3262, 0.7577, 0.8459], ["H", "2i", 0.3694, 0.6879, 0.5036], ["H", "2i", 0.3809, 0.7584, 0.2884], ["H", "2i", 0.3633, 0.0272, 0.8604], ["H", "2i", 0.4988, 0.5383, 0.6997], ["H", "2i", 0.4615, 0.8808, 0.1146], ["S", "2i", 0.2951, 0.3678, 0.0424]], "relaxed_in": "r²SCAN+rVV10", "starting_structure": "a measured one from the Crystallography Open Database"}, "values": {"sites": {"Cu": {"Vzz_1e21_V_per_m2": -7.09, "asymmetry": 0.54, "Vzz_axis": "at 89° to its shortest bond (to N)", "isotope": "63Cu", "quadrupole_coupling_size_MHz": 37.7, "highest_NQR_line_MHz": 19.7}, "C1": {"Vzz_1e21_V_per_m2": 3.66, "asymmetry": 0.27}, "C2": {"Vzz_1e21_V_per_m2": -2.35, "asymmetry": 0.28}, "C3": {"Vzz_1e21_V_per_m2": 2.39, "asymmetry": 0.26}, "C4": {"Vzz_1e21_V_per_m2": -2.39, "asymmetry": 0.3}, "C5": {"Vzz_1e21_V_per_m2": 2.44, "asymmetry": 0.35}, "C6": {"Vzz_1e21_V_per_m2": 3.51, "asymmetry": 0.32}, "C7": {"Vzz_1e21_V_per_m2": 3.61, "asymmetry": 0.26}, "C8": {"Vzz_1e21_V_per_m2": -3.08, "asymmetry": 0.69}, "C9": {"Vzz_1e21_V_per_m2": 3.05, "asymmetry": 0.05}, "C10": {"Vzz_1e21_V_per_m2": 3.7, "asymmetry": 0.07}, "C11": {"Vzz_1e21_V_per_m2": 2.32, "asymmetry": 0.18}, "C12": {"Vzz_1e21_V_per_m2": 2.36, "asymmetry": 0.28}, "C13": {"Vzz_1e21_V_per_m2": 1.65, "asymmetry": 0.95}, "C14": {"Vzz_1e21_V_per_m2": 2.57, "asymmetry": 0.15}, "O1": {"Vzz_1e21_V_per_m2": 9.48, "asymmetry": 0.72, "isotope": "17O", "quadrupole_coupling_size_MHz": 5.87, "highest_NQR_line_MHz": 1.63}, "O2": {"Vzz_1e21_V_per_m2": -12.9, "asymmetry": 0.46, "isotope": "17O", "quadrupole_coupling_size_MHz": 7.97, "highest_NQR_line_MHz": 2.3}, "O3": {"Vzz_1e21_V_per_m2": -22.2, "asymmetry": 0.66, "isotope": "17O", "quadrupole_coupling_size_MHz": 13.7, "highest_NQR_line_MHz": 3.84}, "O4": {"Vzz_1e21_V_per_m2": -22.4, "asymmetry": 0.63, "isotope": "17O", "quadrupole_coupling_size_MHz": 13.9, "highest_NQR_line_MHz": 3.91}, "N1": {"Vzz_1e21_V_per_m2": 5.01, "asymmetry": 0.25, "isotope": "14N", "quadrupole_coupling_size_MHz": 2.47, "highest_NQR_line_MHz": 2.01}, "N2": {"Vzz_1e21_V_per_m2": -2.55, "asymmetry": 0.02, "isotope": "14N", "quadrupole_coupling_size_MHz": 1.26, "highest_NQR_line_MHz": 0.95}, "N3": {"Vzz_1e21_V_per_m2": -7.5, "asymmetry": 0.47, "isotope": "14N", "quadrupole_coupling_size_MHz": 3.7, "highest_NQR_line_MHz": 3.21}, "H1": {"Vzz_1e21_V_per_m2": 2.93, "asymmetry": 0.07, "isotope": "2H", "quadrupole_coupling_size_MHz": 0.203, "highest_NQR_line_MHz": 0.156}, "H2": {"Vzz_1e21_V_per_m2": 2.84, "asymmetry": 0.04, "isotope": "2H", "quadrupole_coupling_size_MHz": 0.196, "highest_NQR_line_MHz": 0.149}, "H3": {"Vzz_1e21_V_per_m2": 2.78, "asymmetry": 0.03, "isotope": "2H", "quadrupole_coupling_size_MHz": 0.192, "highest_NQR_line_MHz": 0.145}, "H4": {"Vzz_1e21_V_per_m2": 2.9, "asymmetry": 0.08, "isotope": "2H", "quadrupole_coupling_size_MHz": 0.201, "highest_NQR_line_MHz": 0.154}, "H5": {"Vzz_1e21_V_per_m2": 2.91, "asymmetry": 0.08, "isotope": "2H", "quadrupole_coupling_size_MHz": 0.201, "highest_NQR_line_MHz": 0.155}, "H6": {"Vzz_1e21_V_per_m2": 2.88, "asymmetry": 0.06, "isotope": "2H", "quadrupole_coupling_size_MHz": 0.199, "highest_NQR_line_MHz": 0.152}, "H7": {"Vzz_1e21_V_per_m2": 2.82, "asymmetry": 0.04, "isotope": "2H", "quadrupole_coupling_size_MHz": 0.195, "highest_NQR_line_MHz": 0.148}, "H8": {"Vzz_1e21_V_per_m2": 3.68, "asymmetry": 0.16, "isotope": "2H", "quadrupole_coupling_size_MHz": 0.254, "highest_NQR_line_MHz": 0.201}, "H9": {"Vzz_1e21_V_per_m2": 2.9, "asymmetry": 0.07, "isotope": "2H", "quadrupole_coupling_size_MHz": 0.2, "highest_NQR_line_MHz": 0.154}, "H10": {"Vzz_1e21_V_per_m2": 2.89, "asymmetry": 0.21, "isotope": "2H", "quadrupole_coupling_size_MHz": 0.2, "highest_NQR_line_MHz": 0.16}, "S": {"Vzz_1e21_V_per_m2": -18.8, "asymmetry": 0.99, "isotope": "33S", "quadrupole_coupling_size_MHz": 31.5, "highest_NQR_line_MHz": 18.2}}}, "ground_state": {"method": "r²SCAN+rVV10", "program": "dft", "energy_above_hull_meV_per_atom": 314, "magnetic_order": "ferromagnetic", "kind_of_order_is_decided_in_this_method": false}, "notes_on_the_results": {"notes": ["By Löwdin's projections, Cu's d orbitals hold 9.33 electrons, and dxy + dx²−y² − (dxz + dyz)/2 − dz² is −0.56, with z along the axis of Vzz. These counts move charge from anions to cations, so they compare only between sites with like neighbours, and to about 0.03 electron. A positive imbalance makes Vzz more positive, but uneven p orbitals, which aren't counted, often outweigh it.", "Where the asymmetry is near 1, Vzz's sign and axis say little.", "The remaining notes are on the crystal's structure and ground state.", "Its volume ends 5% smaller than in the measured structure from which it began. The calculation leaves out thermal and zero-point expansion.", "The magnetic order is undecided, since the lowest states are too close to rank with confidence. The spins lie 7.2 Å or more apart and hardly couple, so they would be paramagnetic at all but the lowest temperatures."]}, "run_times": {"this_property": ["r²SCAN+rVV10 single point with electric field gradients (65 atoms, 72 k-points, spin-polarised): 3.2 min on 16 vCPUs (Intel Xeon).", "r²SCAN+rVV10 single point (65 atoms, 72 k-points, spin-polarised): 96 s on 16 vCPUs (AMD EPYC).", "Together these used 78 vCPU-minutes."]}}